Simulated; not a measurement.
{"material": "amorphous Al₂O₃", "defect": "electrons trapped by the film itself, singly and as a closed-shell pair", "method": "These results are calculated by density functional theory, in the hybrid HSE06 unless a key names another functional. The film is modelled by 6 periodic cells, with no surface, which were chosen from 8 for a low energy and a wide gap. First the learned potential PET-MAD-S 1.6 quenched them from the melt at about 60 K/ps, with springs to keep hot anions from pairing. r²SCAN then aged each by keeping whichever of over 100 local disturbances lowered it, and r²SCAN+rVV10 relaxed it to zero stress. Plain r²SCAN then relaxed its atoms once more. Each site is one cell, with the deepest trap that was found in it at each charge. A pair can lie elsewhere than a single carrier, or switch several bonds, so U needn't be one trap's. Our plane-wave PAW DFT code relaxed each charge at fixed volume and spin, first in r²SCAN (500 eV) from distorted starts and from the neighbouring charges' structures, and then in HSE06 (450 eV) from the best of those, at the k-point (¼, ¼, ¼), with Γ too for the band edges. Spin–orbit coupling and zero-point motion are left out. Charged cells have Kumagai and Oba's correction, and vertical levels that of Gake et al., both in our own code, with the film's dielectric constants from perturbation theory in r²SCAN, at Γ in one to three of its cells.", "known_error": "In our tests, mostly on vacancies, H and main-group guests in oxides and nitrides, a site's thermodynamic level in HSE06 moved by 0.05 eV in VASP at the same structures (root mean square), by 0.2 in a cell four times as large, and by 0.2 with 60% more starts, which moved a mean of six sites by 0.1. Most hardly moved, and a few by 1 eV or more. Those starts moved HSE06's vertical levels by 0.4 eV, and formation energies in both HSE06 and r²SCAN by 0.2, apart from two sites in Si₃N₄. Where we compared them, HSE06's gaps of such cells lay from about 1.5 eV under measured ones (SiO₂ and AlN) to about 1 over (Nb₂O₅), so whether a level near an edge is in a real film's gap isn't settled.", "check_against_measurements": "In HSE06, eleven vertical levels in amorphous oxides were 0.9 eV from measured absorption, photoemission and detrapping energies (root mean square), which misses our bar of 0.6, though an absorption also has the attraction that these leave out. The error in a change was 1.2 eV, against 2.1 for predicting none. HSE06's thermodynamic levels in two silicate glasses failed against redox potentials in melts: under 80% of pairs were in order, and changes were worse than predicting none. A melt compensates each charge and these cells don't, and the errors follow the defect's charge, by about 1 eV for each unit.", "definitions": "A level is the Fermi level at which two relaxed charges are equal in energy, whatever barrier lies between them. A vertical level keeps the atoms of its first charge, and has no attraction between electron and hole. Each method's edges are its own highest filled and lowest empty levels of the same cell with nothing added. They can be tail states, and they and the film's own traps can lie on the miscoordinated atoms that a fast quench leaves. U is the level at which a charge gains an electron less that at which it loses one. A carrier counts as spread if under about half of it lies in a sphere of 15 atoms' volume. So small a cell can't hold a shallow, hydrogen-like state. A state with no unpaired electron is spin-restricted. Each method has its own state of each charge, which is the lowest that it found, except that one with a spread carrier has to be 0.7 eV lower to count. Charges that weren't tried can be lower, as the film itself can trap further carriers. A bond is any contact within 0.45 Å of the covalent radii's sum that no third atom bridges at over 80°. An atom's spin or share is that in its Voronoi cell.", "charges_tried": ["0", "−1", "−2"], "site": "5 of 6", "the_host_cells_atoms_by_number_of_bonds_in_r2scan": {"Al": {"4": 24, "5": 18, "6": 2}, "O": {"2": 4, "3": 58, "4": 4}}, "structure_before_relaxing_made_from_the_r2scan_host": {"lattice_angstrom": [[10.76, 0.053, -0.124], [0.053, 10.451, 0.085], [-0.123, 0.085, 10.452]], "positions_angstrom": {"Al1": [5.57, 2.21, 2.63], "Al2": [6.56, 7.58, 10.44], "Al3": [8.26, 2.24, 7.97], "Al4": [1.29, 0.27, 4.81], "Al5": [3.82, 8.8, 1.04], "Al6": [1.55, 2.89, 6.32], "Al7": [9.18, 9.46, 0.87], "Al8": [4.74, 8.93, 8.48], "Al9": [1.46, 7.59, 5.53], "Al10": [5.71, 5.03, 8.74], "Al11": [4.79, 2.95, 6.31], "Al12": [0.52, 2.79, 3.82], "Al13": [7.01, 4.79, 1.19], "Al14": [9.42, 7.19, 7.05], "Al15": [5.37, 8.27, 4.06], "Al16": [2.75, 3.85, 2.06], "Al17": [10.48, 10.25, 8.64], "Al18": [10.44, 5.08, 5.86], "Al19": [2.83, 6.94, 2.74], "Al20": [4.54, 10.47, 5.92], "Al21": [7.46, 10.22, 8.78], "Al22": [10.41, 4.63, 1.31], "Al23": [8.62, 9.51, 6.16], "Al24": [3.4, 6.16, 10.21], "Al25": [3.14, 4.82, 4.74], "Al26": [3.12, 3.59, 9.37], "Al27": [5.78, 2.25, 10.0], "Al28": [2.93, 1.21, 8.31], "Al29": [8.92, 5.18, 9.27], "Al30": [6.13, 7.31, 6.44], "Al31": [8.54, 0.95, 3.16], "Al32": [6.01, 5.14, 3.85], "Al33": [3.06, 6.56, 7.48], "Al34": [6.32, 10.14, 1.97], "Al35": [1.05, 0.19, 1.58], "Al36": [1.97, 8.87, 8.66], "Al37": [7.49, 4.44, 6.65], "Al38": [0.41, 7.01, 9.93], "Al39": [7.26, 1.35, 5.45], "Al40": [3.32, 0.72, 3.01], "Al41": [8.61, 3.69, 3.66], "Al42": [7.81, 7.52, 2.64], "Al43": [0.09, 2.44, 9.64], "Al44": [0.0, 8.19, 3.4], "O45": [5.49, 1.46, 5.67], "O46": [1.37, 1.04, 3.14], "O47": [6.76, 8.82, 3.2], "O48": [6.01, 1.39, 1.1], "O49": [0.59, 1.65, 5.54], "O50": [2.71, 6.13, 5.79], "O51": [1.42, 7.17, 3.69], "O52": [3.29, 5.27, 3.04], "O53": [8.05, 2.66, 6.27], "O54": [7.42, 4.56, 4.71], "O55": [8.45, 0.11, 4.7], "O56": [7.04, 1.45, 9.08], "O57": [8.14, 3.91, 8.41], "O58": [0.55, 8.76, 9.71], "O59": [2.18, 8.19, 7.05], "O60": [5.66, 6.67, 4.78], "O61": [8.12, 8.06, 0.96], "O62": [2.06, 6.72, 9.09], "O63": [5.58, 8.93, 0.88], "O64": [3.78, 5.03, 8.49], "O65": [10.69, 9.37, 1.88], "O66": [9.83, 6.63, 8.74], "O67": [9.94, 9.14, 7.24], "O68": [5.09, 0.41, 3.1], "O69": [5.96, 3.98, 10.24], "O70": [1.73, 2.61, 9.02], "O71": [7.2, 2.04, 3.66], "O72": [0.63, 9.15, 4.82], "O73": [3.06, 0.19, 4.79], "O74": [4.6, 7.49, 7.51], "O75": [3.69, 2.42, 2.53], "O76": [8.96, 9.92, 9.63], "O77": [0.31, 1.04, 0.32], "O78": [3.44, 9.02, 9.66], "O79": [9.87, 1.58, 8.32], "O80": [6.56, 5.89, 7.41], "O81": [1.49, 0.12, 8.21], "O82": [6.68, 6.2, 2.35], "O83": [2.82, 10.17, 1.64], "O84": [3.09, 4.43, 0.42], "O85": [3.17, 2.38, 6.88], "O86": [5.46, 9.03, 5.64], "O87": [3.96, 8.22, 3.06], "O88": [7.87, 7.94, 6.38], "O89": [8.11, 0.08, 1.75], "O90": [8.69, 4.37, 1.95], "O91": [10.12, 4.03, 10.1], "O92": [0.2, 6.18, 1.0], "O93": [7.58, 5.92, 10.23], "O94": [5.14, 6.53, 10.01], "O95": [4.21, 10.43, 7.67], "O96": [2.98, 7.2, 1.03], "O97": [8.94, 5.47, 6.64], "O98": [10.19, 4.22, 4.36], "O99": [4.72, 4.14, 5.0], "O100": [0.75, 4.2, 7.04], "O101": [7.59, 0.22, 7.0], "O102": [0.03, 6.78, 6.06], "O103": [9.26, 7.51, 3.5], "O104": [5.93, 3.94, 2.46], "O105": [5.82, 3.59, 7.51], "O106": [4.11, 2.1, 9.4], "O107": [0.99, 3.67, 2.22], "O108": [6.44, 8.82, 8.99], "O109": [2.01, 3.51, 4.68], "O110": [9.7, 2.19, 3.15]}}, "gap_in_hse06_ev": 5.31, "gap_in_r2scan_ev": 4.22, "levels": [{"charges": "0/−1", "above_valence_edge_in_hse06_ev": 5.58, "below_conduction_edge_in_hse06_ev": -0.27, "above_valence_edge_in_r2scan_ev": 4.66, "notes_on_hse06": ["Here it lies above the conduction edge, so charge −1 is at best metastable."]}, {"charges": "−1/−2", "above_valence_edge_in_hse06_ev": 4.62, "below_conduction_edge_in_hse06_ev": 0.69, "above_valence_edge_in_r2scan_ev": 3.85}, {"charges": "0/−2", "above_valence_edge_in_hse06_ev": 5.1, "below_conduction_edge_in_hse06_ev": 0.21, "above_valence_edge_in_r2scan_ev": 4.25}], "vertical_levels": [{"from_charge": "−1", "to_charge": "0", "above_valence_edge_in_hse06_ev": 3.21, "below_conduction_edge_in_hse06_ev": 2.1}, {"from_charge": "−2", "to_charge": "−1", "above_valence_edge_in_hse06_ev": 2.85, "below_conduction_edge_in_hse06_ev": 2.46}], "u_by_charge_in_hse06_ev": {"−1": -0.96}, "states_in_hse06": [{"charge": "0", "unpaired_electrons": 0, "lowest_of_the_charges_tried_at_fermi_levels": "below 5.10 eV", "unpaired_electrons_tried_in_either_method": [0], "starts": {"HSE06": 1, "r²SCAN": 3}, "largest_force_ev_per_angstrom": 0.011}, {"charge": "−1", "unpaired_electrons": 1, "carriers": "bound", "correction_included_in_hse06_ev": 0.23, "atoms_with_most_spin": [{"atom": "Al21", "spin": 0.28, "bonds": "O at 1.79, O at 1.81, O at 1.82, O at 1.82 Å"}, {"atom": "Al8", "spin": 0.24, "bonds": "O at 1.79, O at 1.83, O at 1.85, O at 1.86 Å"}, {"atom": "O108", "spin": 0.12, "bonds": "Al at 1.81, Al at 1.82, Al at 1.86 Å"}], "other_minima": [{"uncorrected_energy_over_this_in_hse06_ev": 0.19, "unpaired_electrons": 1}, {"uncorrected_energy_over_this_in_hse06_ev": 0.35, "unpaired_electrons": 1, "carriers": "some spread over the cell"}], "unpaired_electrons_tried_in_either_method": [1], "starts": {"HSE06": 6, "r²SCAN": 11}, "largest_force_ev_per_angstrom": 0.012, "relaxed_positions_of_atoms_that_moved_over_0.15_angstrom": {"Al8": [4.87, 9.1, 8.58], "Al21": [7.29, 10.26, 8.87], "O56": [7.19, 1.56, 9.16], "O95": [4.03, 10.41, 7.6], "O108": [6.62, 8.56, 8.93]}}, {"charge": "−2", "unpaired_electrons": 0, "carriers": "bound", "lowest_of_the_charges_tried_at_fermi_levels": "above 5.10 eV", "correction_included_in_hse06_ev": 0.71, "shortest_new_or_shortened_unbridged_contacts_between_the_films_cations": ["Al4–Al9 at 2.67 Å"], "trapped_pairs": [{"what": "a pair of electrons", "mainly_on": [{"atom": "Al9", "share": 0.29, "bonds": "O at 1.79, O at 1.81, O at 2.00, O at 2.07, Al at 2.67 Å"}, {"atom": "Al4", "share": 0.29, "bonds": "O at 1.81, O at 1.90, O at 1.91, O at 2.07, Al at 2.67 Å"}]}], "unpaired_electrons_tried_in_either_method": [0], "starts": {"HSE06": 1, "r²SCAN": 27}, "largest_force_ev_per_angstrom": 0.018, "relaxed_positions_of_atoms_that_moved_over_0.15_angstrom": {"Al4": [1.22, -0.02, 4.84], "Al9": [1.59, 7.88, 5.64], "Al18": [10.55, 5.19, 5.69], "Al21": [7.43, 10.25, 8.93], "Al23": [8.44, 9.58, 6.28], "Al31": [9.03, 0.5, 3.38], "Al37": [7.69, 4.49, 6.5], "Al39": [7.1, 1.51, 5.22], "Al41": [8.58, 3.54, 3.59], "O51": [1.39, 7.4, 3.71], "O55": [8.06, 0.11, 4.8], "O56": [7.1, 1.48, 9.23], "O57": [8.2, 3.91, 8.26], "O59": [2.27, 8.1, 7.3], "O62": [2.04, 6.53, 9.2], "O65": [10.81, 9.2, 1.63], "O71": [7.16, 2.19, 3.59], "O72": [-0.35, 9.84, 4.15], "O73": [3.09, 0.34, 4.75], "O80": [6.5, 5.66, 7.27], "O89": [8.24, -0.01, 1.88], "O97": [9.04, 5.58, 6.47], "O99": [4.74, 4.17, 5.16], "O100": [0.8, 4.24, 6.88], "O101": [7.61, 0.31, 7.21], "O102": [0.13, 6.92, 6.01], "O103": [9.29, 7.36, 3.37], "O105": [5.66, 3.31, 7.85], "O106": [4.01, 2.05, 9.53]}}]}